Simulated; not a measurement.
{"material": "amorphous SiO₂/largely crystalline HfO₂ with an oxide layer of 75% Gd and 25% B", "family": "dipole layers between amorphous silica and largely crystalline hafnia", "design": {"dopant": "B", "codopant": "Gd", "share": 75}, "added_cations_1e14_per_cm2": {"B": 1.81, "Gd": 5.44}, "method": "Learned potentials made this structure. NEP89 quenched the two films, and PET-MAD relaxed them, and then, with every mass set to 25 u, melted the middle of the stack at 5000 K, held it at 3200 K for 4.5 ps, cooled it to 1400 K in 9 ps and then to 100 K, and relaxed it. r²SCAN in VASP at 420 eV (PAW, Γ point, dipole correction) then relaxed it for up to 12 steps, towards 0.12 eV/Å. Atoms tagged 0 stayed where the potentials put them, and those tagged 2 moved as one body. A threshold shift is the vacuum step of a blank, which is the same stack with a layer of HfO₂, less this stack's. The learned potential is poor for open 4f shells, so it melted Y in place of Gd, and only the DFT relaxation tells the two apart. There Gd is trivalent, with its 4f electrons held in the core, so their levels are left out of the gap. Our DFT code has no PAW file of Eu, Gd or Yb with 4f in the core, so VASP calculated these cells. The undoped ones are our DFT code's.", "check_against_measurements": "This method missed its check: for six elements, differences between mean shifts were 0.32 V off, where 0.25 was allowed and predicting no change gives 0.44. That supports a large change's direction, and not its size. The other quantities are unchecked. No measured shift was compared for B. Measured with Gd alone, in other stacks: about −0.35 V from a cap of unknown dose, though +0.11 V without the gate's silicon overlayer (Caraveo-Frescas et al., Applied Physics Letters, 2012).", "limits": "There is no silicon channel, gate metal or fixed charge, and the layer was put at the interface by hand. The potentials have no explicit long-range electrostatics. PET-MAD's energies favour large dipoles more than r²SCAN's do, so it probably exaggerates differences between layers. The slab's free faces can set its gap. The melt's height is fixed by an assumed volume for each oxide, which the added thickness mostly repeats.", "note": "This is one small glass. Its step scatters from glass to glass by 0.6 to 1.2 V, depending on the layer, so only the mean of many is a prediction. A state's shares are of its weight inside VASP's PAW spheres, and another division would give other shares.", "zero_of_the_shifts": "The blank only adds HfO₂ to HfO₂, which should shift nothing, yet its vacuum step lies 0.26 ± 0.05 V from that of the stack with no layer, for an unknown cause. So the zero of these shifts is unsure by about that much, and those from the blank were mostly more negative than the measured ones.", "threshold_shift_of_all_cells_V": {"mean": -0.361, "standard_error": 0.087, "cells": 128, "mean_from_the_stack_with_no_layer": -0.096}, "r2SCAN": {"vacuum_step_hafnia_less_silica_eV": -0.851, "slab_gap_eV": 3.608, "highest_filled_state_shares": {"O": 0.9, "Si": 0.0, "Hf": 0.09, "Gd": 0.0, "B": 0.0}, "lowest_empty_state_shares": {"O": 0.17, "Si": 0.0, "Hf": 0.82, "Gd": 0.0, "B": 0.0}, "threshold_shift_V": -0.824, "largest_force_left_eV_per_angstrom": 0.18, "dopants": {"B": {"effective_coordination_number": 2.86, "oxygen_bond_angstrom": 1.367, "share_of_its_oxygens_on_Si": 0.33, "share_of_its_oxygens_on_Hf": 0.33}, "Gd": {"effective_coordination_number": 4.88, "oxygen_bond_angstrom": 2.262, "share_of_its_oxygens_on_Si": 0.48, "share_of_its_oxygens_on_Hf": 0.43}}, "Si_O_Si_bridges": 42, "oxygens_on_one_Si": 12, "O_O_bonds": 0}, "structure_from_the_learned_potentials": {"cell_angstrom": [10.5, 10.5, 29.0], "elements": "O O O Si O O O Si Si Si O O O O Si O O O O O O O O O O Si Si O O O Si Si O Si O O Si O O O Si Si Si O Si O O Si O O O O O O O O Si O Si O O Si Si O Si O Si Si O Si O O O Hf O O Hf O O Hf O O O Hf O O Hf Hf Hf O O Hf Hf O O O Hf Hf O O O O O O O Hf O Hf Hf Hf O O O O O O O Hf O O Hf O O Hf O Hf O O O Hf Hf O Hf O O O O O O O O Hf Hf O O Gd O Gd O O Gd O Gd O O O O B O Gd B Gd O O", "tags": "10011101101011011000001010011010111000100000101001110010001011000011011122122111111212222111221121222212211112121222111122112111111121211222212111111111111111111111", "positions_angstrom": [[8.812, 10.447, 14.877], [8.244, 7.063, 5.006], [1.873, 1.411, 6.825], [2.49, 6.352, 11.574], [5.901, 1.505, 12.164], [2.196, 6.08, 9.992], [1.326, 9.439, 7.095], [6.629, 4.715, 10.523], [10.269, 2.929, 9.344], [7.905, 9.722, 8.302], [9.188, 3.095, 13.016], [9.821, 8.393, 6.284], [10.429, 8.866, 13.623], [2.904, 5.144, 12.502], [4.308, 3.884, 6.215], [2.059, 1.365, 10.696], [5.947, 3.404, 9.756], [9.495, 9.501, 8.631], [7.973, 9.884, 5.091], [5.726, 4.216, 5.491], [7.394, 2.097, 5.359], [3.8, 10.243, 7.32], [1.262, 3.45, 9.517], [7.485, 3.846, 7.408], [7.302, 5.622, 9.338], [7.238, 3.66, 5.795], [0.405, 1.994, 6.575], [3.584, 3.591, 10.521], [5.596, 5.52, 11.454], [1.698, 5.361, 7.561], [9.605, 10.309, 13.497], [2.68, 9.256, 7.942], [3.72, 7.428, 11.485], [2.575, 10.369, 10.932], [9.795, 2.051, 10.69], [7.784, 0.582, 7.421], [1.443, 4.853, 6.031], [3.001, 4.612, 5.52], [5.28, 10.293, 14.119], [8.394, 4.509, 5.016], [8.338, 4.94, 8.266], [3.43, 1.327, 7.215], [1.965, 6.646, 8.501], [0.536, 7.417, 8.558], [1.429, 8.576, 12.916], [4.382, 4.26, 7.819], [9.339, 4.216, 9.285], [0.031, 8.687, 7.687], [7.431, 8.528, 7.263], [2.663, 9.652, 9.5], [3.851, 10.491, 11.888], [0.145, 0.994, 13.117], [0.649, 3.451, 5.938], [0.347, 5.81, 5.228], [7.13, 10.077, 9.634], [4.195, 2.248, 6.128], [9.213, 5.822, 5.543], [9.158, 5.789, 7.17], [5.169, 7.011, 12.112], [9.852, 1.128, 5.695], [1.394, 9.57, 11.662], [2.129, 2.961, 10.783], [8.248, 0.815, 5.867], [3.086, 7.684, 7.882], [8.273, 8.459, 5.848], [10.147, 2.132, 7.97], [4.691, 0.865, 12.986], [4.432, 3.314, 9.153], [3.798, 1.894, 8.687], [10.386, 2.336, 12.274], [3.939, 1.979, 13.922], [8.432, 10.249, 12.381], [9.102, 1.001, 21.718], [5.178, 9.837, 22.419], [4.978, 0.714, 18.037], [3.904, 2.695, 23.616], [5.377, 6.158, 22.106], [10.175, 9.788, 19.663], [9.402, 7.932, 21.254], [2.217, 4.328, 19.946], [8.722, 1.807, 18.318], [0.896, 4.092, 18.008], [2.135, 1.189, 18.464], [2.797, 7.72, 23.363], [6.889, 1.001, 16.591], [1.01, 4.371, 21.923], [5.271, 2.625, 22.076], [7.731, 0.958, 23.254], [0.34, 6.367, 21.906], [0.596, 7.946, 17.881], [6.326, 3.65, 14.59], [8.649, 0.214, 16.853], [2.557, 4.374, 23.225], [3.358, 9.675, 23.811], [8.885, 3.886, 21.396], [7.201, 6.686, 21.156], [10.439, 2.569, 22.183], [3.901, 0.542, 19.621], [5.977, 8.106, 22.908], [6.826, 5.945, 23.603], [3.764, 4.278, 21.58], [6.292, 4.343, 21.699], [3.57, 4.106, 18.643], [8.691, 9.479, 23.216], [1.103, 8.316, 22.453], [0.957, 6.039, 17.171], [8.008, 7.648, 14.832], [1.629, 9.825, 17.654], [7.969, 5.208, 20.019], [7.952, 7.58, 22.777], [1.213, 3.24, 12.112], [9.1, 2.628, 23.736], [3.116, 9.696, 16.433], [1.426, 2.704, 23.788], [1.528, 6.129, 23.667], [1.081, 0.712, 22.248], [4.928, 9.438, 20.278], [7.488, 6.996, 16.656], [2.574, 9.365, 19.344], [5.016, 6.253, 19.701], [10.189, 9.808, 21.654], [3.831, 7.748, 21.704], [6.93, 4.052, 18.875], [6.491, 2.182, 18.373], [6.115, 0.015, 23.994], [4.807, 5.34, 17.64], [8.79, 5.438, 12.96], [0.864, 2.634, 20.241], [9.966, 5.952, 19.914], [3.597, 7.618, 19.66], [0.305, 2.198, 18.394], [5.501, 3.17, 16.816], [7.864, 4.271, 23.101], [8.399, 8.873, 17.528], [6.394, 0.896, 21.689], [2.048, 6.3, 20.369], [9.568, 6.111, 16.46], [6.625, 2.71, 23.584], [9.256, 6.004, 23.113], [3.781, 0.898, 21.74], [3.982, 5.986, 23.625], [9.483, 7.928, 19.098], [2.657, 1.094, 23.387], [5.176, 2.216, 19.983], [3.968, 5.187, 15.807], [9.925, 6.629, 14.32], [7.908, 6.697, 18.629], [3.6, 7.464, 15.46], [6.289, 8.082, 11.792], [0.171, 0.633, 16.964], [4.385, 4.356, 13.849], [1.167, 7.061, 12.309], [7.5, 1.186, 10.932], [5.028, 6.764, 13.721], [7.665, 3.89, 11.474], [6.749, 5.094, 16.472], [1.463, 6.44, 15.366], [6.286, 3.94, 15.874], [5.523, 7.32, 16.845], [6.927, 8.985, 13.542], [8.524, 4.232, 12.53], [4.673, 0.911, 15.933], [3.023, 6.737, 17.802], [2.595, 8.66, 13.942]]}, "structure_after_r2SCAN": {"cell_angstrom": [10.5, 10.5, 29.0], "elements": "O O O Si O O O Si Si Si O O O O Si O O O O O O O O O O Si Si O O O Si Si O Si O O Si O O O Si Si Si O Si O O Si O O O O O O O O Si O Si O O Si Si O Si O Si Si O Si O O O Hf O O Hf O O Hf O O O Hf O O Hf Hf Hf O O Hf Hf O O O Hf Hf O O O O O O O Hf O Hf Hf Hf O O O O O O O Hf O O Hf O O Hf O Hf O O O Hf Hf O Hf O O O O O O O O Hf Hf O O Gd O Gd O O Gd O Gd O O O O B O Gd B Gd O O", "tags": "10011101101011011000001010011010111000100000101001110010001011000011011122122111111212222111221121222212211112121222111122112111111121211222212111111111111111111111", "positions_angstrom": [[8.824, 10.5, 14.885], [8.244, 7.063, 5.006], [1.873, 1.411, 6.825], [2.488, 6.384, 11.568], [6.034, 1.261, 12.332], [2.196, 6.097, 9.989], [1.326, 9.439, 7.095], [6.624, 4.721, 10.525], [10.295, 2.934, 9.345], [7.905, 9.722, 8.302], [9.166, 3.08, 13.02], [9.821, 8.393, 6.284], [10.468, 8.929, 13.66], [2.855, 5.135, 12.456], [4.308, 3.884, 6.215], [2.118, 1.422, 10.752], [5.955, 3.384, 9.764], [9.495, 9.501, 8.631], [7.973, 9.884, 5.091], [5.726, 4.216, 5.491], [7.394, 2.097, 5.359], [3.8, 10.243, 7.32], [1.286, 3.459, 9.519], [7.485, 3.846, 7.408], [7.305, 5.618, 9.337], [7.238, 3.66, 5.795], [0.405, 1.994, 6.575], [3.606, 3.626, 10.514], [5.592, 5.539, 11.426], [1.698, 5.361, 7.561], [9.671, 10.376, 13.526], [2.68, 9.256, 7.942], [3.74, 7.433, 11.484], [2.579, 10.402, 10.926], [9.842, 2.064, 10.701], [7.784, 0.582, 7.421], [1.443, 4.853, 6.031], [3.001, 4.612, 5.52], [5.126, 10.194, 14.206], [8.394, 4.509, 5.016], [8.338, 4.94, 8.266], [3.43, 1.327, 7.215], [1.965, 6.646, 8.501], [0.536, 7.417, 8.558], [1.447, 8.618, 12.922], [4.382, 4.26, 7.819], [9.345, 4.207, 9.274], [0.031, 8.687, 7.687], [7.431, 8.528, 7.263], [2.613, 9.69, 9.488], [3.898, 10.459, 11.829], [0.22, 1.066, 13.192], [0.649, 3.451, 5.938], [0.347, 5.81, 5.228], [7.118, 10.066, 9.63], [4.195, 2.248, 6.128], [9.213, 5.822, 5.543], [9.158, 5.789, 7.17], [5.171, 7.0, 12.154], [9.852, 1.128, 5.695], [1.396, 9.631, 11.68], [2.146, 3.021, 10.817], [8.248, 0.815, 5.867], [3.086, 7.684, 7.882], [8.273, 8.459, 5.848], [10.147, 2.132, 7.97], [4.663, 0.774, 13.016], [4.436, 3.314, 9.153], [3.798, 1.894, 8.687], [10.397, 2.361, 12.294], [3.892, 1.947, 13.842], [8.559, 10.328, 12.35], [9.01, 1.007, 21.685], [5.086, 9.844, 22.386], [4.929, 0.733, 18.058], [3.812, 2.701, 23.583], [5.285, 6.164, 22.073], [10.121, 9.788, 19.624], [9.306, 7.956, 21.223], [2.143, 4.34, 19.945], [8.639, 1.845, 18.297], [0.856, 4.104, 18.013], [2.072, 1.205, 18.48], [2.706, 7.727, 23.329], [6.811, 0.962, 16.59], [0.918, 4.377, 21.89], [5.179, 2.631, 22.043], [7.639, 0.964, 23.221], [0.248, 6.374, 21.873], [0.551, 7.94, 17.911], [6.309, 3.634, 14.568], [8.582, 0.235, 16.867], [2.465, 4.38, 23.192], [3.266, 9.682, 23.778], [8.782, 3.891, 21.366], [7.134, 6.67, 21.145], [10.347, 2.575, 22.15], [3.828, 0.547, 19.62], [5.885, 8.113, 22.874], [6.734, 5.952, 23.57], [3.672, 4.284, 21.547], [6.2, 4.35, 21.666], [3.516, 4.118, 18.661], [8.6, 9.486, 23.183], [1.011, 8.322, 22.42], [0.945, 6.053, 17.196], [7.943, 7.706, 14.853], [1.512, 9.826, 17.729], [7.847, 5.214, 19.995], [7.86, 7.586, 22.744], [1.196, 3.295, 12.121], [9.008, 2.634, 23.702], [2.997, 9.695, 16.513], [1.334, 2.71, 23.755], [1.436, 6.136, 23.634], [0.99, 0.718, 22.214], [4.857, 9.447, 20.257], [7.441, 6.996, 16.662], [2.496, 9.379, 19.389], [4.953, 6.269, 19.744], [10.097, 9.814, 21.621], [3.739, 7.754, 21.671], [6.722, 4.112, 18.844], [6.415, 2.19, 18.36], [6.023, 0.021, 23.96], [4.817, 5.283, 17.711], [8.782, 5.427, 12.977], [0.771, 2.649, 20.223], [9.861, 5.954, 19.906], [3.536, 7.635, 19.643], [0.251, 2.217, 18.382], [5.479, 3.177, 16.8], [7.772, 4.278, 23.068], [8.364, 8.882, 17.514], [6.303, 0.903, 21.656], [1.958, 6.301, 20.359], [9.539, 6.154, 16.5], [6.533, 2.717, 23.551], [9.164, 6.01, 23.08], [3.689, 0.905, 21.707], [3.89, 5.992, 23.592], [9.409, 7.918, 19.08], [2.565, 1.101, 23.354], [5.101, 2.224, 19.969], [3.953, 5.16, 15.883], [9.886, 6.684, 14.344], [7.823, 6.705, 18.632], [3.596, 7.478, 15.518], [6.303, 8.076, 11.893], [0.096, 0.643, 16.993], [4.313, 4.354, 13.897], [1.177, 7.117, 12.293], [7.515, 1.234, 10.89], [4.946, 6.663, 13.732], [7.646, 3.888, 11.482], [6.762, 5.092, 16.439], [1.446, 6.442, 15.398], [6.279, 3.943, 15.85], [5.494, 7.288, 16.914], [6.974, 9.17, 13.55], [8.501, 4.223, 12.549], [4.525, 0.91, 15.967], [2.962, 6.727, 17.838], [2.626, 8.693, 13.932]]}, "run_times": ["melt and quench of 2 cells with the learned potential PET-MAD, 64 runs (164 atoms): 2,567 to 9,556 s each on 4 vCPUs (AMD EPYC, Intel Xeon).", "r²SCAN relaxation in VASP, 128 runs (164 atoms): 756 to 5,720 s each on 16 vCPUs (AMD EPYC, Intel Xeon).", "HSE06 single point in VASP, 4 runs (164 atoms): 1,456 to 2,248 s each on 16 vCPUs (AMD EPYC, Intel Xeon)."]}